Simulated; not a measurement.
{"formula": "AlVSbO6", "space_group": "P4_2nm", "property": "surface energy and band edges", "of": {"face": "(1 0 0)", "termination": "3 O, with AlVSb at 0.88 Å beneath it as cut"}, "method": {"name": "r²SCAN+U (U = 1 eV on V) on a slab, with HSE06 for the band edges that are marked so", "program": "dft", "known_error": "Magnets with a gap are untested, and on ten faces of other crystals ionisation energies were on average 0.8 eV too low in r²SCAN and 0.4 eV off in HSE06, and up to 1.7 and 1.1 too low. No slab in those tests had a U."}, "notes": ["The slab was started in the crystal's magnetic order, and no other was tried at the face.", "The band edges are the crystal's own, and leave out the face's states in the gap.", "The moments are sizes, for each element's outermost atoms, however deep those lie. Each is within a sphere whose radius is about 0.4 of its atom's shortest bond, so a change in that bond at the face changes the value by that alone.", "The cut breaks 5.0 Al–O (1.91 Å), 5.0 Sb–O (1.97 Å) and 5.0 V–O (1.92 Å) bonds per nm², for the two new faces together.", "The slab is bare and stoichiometric. A learned potential (PET-OMat) chose its cut and starting positions, from which r²SCAN+U relaxed it, with its middle held. A reconstruction may have been missed.", "The values leave out spin–orbit coupling.", "The remaining notes are on the crystal's structure and ground state.", "r²SCAN+U can choose the wrong magnetic order, or give one to a crystal that really has none.", "A U can give moments to a compound with one d electron that really has none, as it does the metal SrVO₃, and VO₂, whose ions really pair."], "caution": "Some of these results are doubtful; see the notes after them.", "values": {"surface_energy_J_per_m2": 1.37, "ionisation_energy_eV": 7.7, "electron_affinity_eV": 6.0, "ionisation_energy_hse06_eV": 8.64, "electron_affinity_hse06_eV": 5.54, "gap_at_face_eV": 0.75, "filled_surface_states_above_valence_top_eV": 0.95, "tensile_surface_stress_averaged_over_directions_N_per_m": 1.5, "outer_atoms_move_out_from_slab_middle_A": {"O": 0.1}, "moment_within_spheres_of_topmost_atoms_μB": {"V": 0.74}, "their_moment_within_spheres_in_the_crystal_μB": {"V": 0.82}}, "structure": {"cell": {"a": 4.498, "c": 8.955}, "sites": [["Al", "2a", 0, 0, 0], ["V", "2a", 0, 0, 0.3317], ["Sb", "2a", 0, 0, 0.6652], ["O", "4c", 0.1896, 0.1896, 0.1627], ["O", "4c", 0.1985, 0.1985, 0.8369], ["O", "4c", 0.2003, 0.2003, 0.4958]], "relaxed_in": "r²SCAN+U (U = 1 eV on V)", "starting_structure": "a guess, made by putting other elements into another crystal's structure, and relaxing or resizing it with learned potentials", "slab": {"atoms": 90, "thickness_A": 22.5, "surface_cell": {"a": 4.5, "b": 8.95, "gamma": 90.0}}}, "ground_state": {"method": "r²SCAN+U", "program": "dft", "energy_above_hull_meV_per_atom": 0, "magnetic_order": "antiferromagnetic"}, "notes_on_the_results": {"notes": ["In HSE06 the crystal and the slab may have their open shells in different states, so its band edges are less sure.", "In the slab's middle, the orbitals that have a U started from the crystal's own filling. Near its faces they went on from a thinner slab's, which had started from that too. The free atoms were slightly shaken. Some or all of the outer V ions ended in another filling than the crystal's. The outer ions' other fillings weren't searched, and one may lie lower."]}, "run_times": {"this_property": ["The learned potential PET-OMat, first guess at the structure, which DFT may not use (18 atoms): 11 s on 4 vCPUs (AMD EPYC).", "The learned potential PET-OMat, screening and relaxations of candidate slabs, 4 runs: from 54 s (at most 96 atoms, 1 face) to 4.7 min (at most 96 atoms, 10 faces) on 16 vCPUs (AMD EPYC), summing to 12 min.", "r²SCAN+U relaxation in a fixed cell, 12 runs (spin-polarised): from 24 s (18 atoms, 90 k-points, 5 steps) to 29 min (108 atoms, 45 k-points, cell with vacuum, 7 steps) on 16 vCPUs, summing to 58 min.", "r²SCAN+U relaxation in a fixed cell (36 atoms, 728 k-points, spin-polarised, 7 steps): 6.1 min on 32 vCPUs (AMD EPYC).", "r²SCAN+U single point, 2 runs (18 atoms, spin-polarised): 36 s (90 k-points) and 38 s (96 k-points) on 4 vCPUs (AMD EPYC).", "r²SCAN+U single point, 15 runs (spin-polarised): from 22 s (36 atoms, 45 k-points) to 26 min (108 atoms, 91 k-points, cell with vacuum) on 16 vCPUs, summing to 93 min.", "r²SCAN+U single point with band energies, 3 runs (spin-polarised, cell with vacuum): from 6.7 min (90 atoms, 28 k-points, bands at 35 k-points) to 22 min (108 atoms, 91 k-points, bands at 35 k-points) on 16 vCPUs (AMD EPYC), summing to 36 min.", "r²SCAN+U single point with band energies (18 atoms, 75 k-points, bands at 1 k-point, spin-polarised): 26 s on 4 vCPUs (AMD EPYC).", "HSE06 single point with band energies (18 atoms, 75 k-points, bands at 7 k-points, spin-polarised): 56 s on 16 vCPUs (AMD EPYC).", "HSE06 single point, unfinished, 2 runs (72 atoms, spin-polarised, cell with vacuum): 6.3 h (6 k-points) and 9.2 h (15 k-points) on 16 vCPUs (Intel Xeon).", "HSE06 single point (54 atoms, 8 k-points, spin-polarised, cell with vacuum): 68 min on 16 vCPUs (AMD EPYC).", "Together these used 322 vCPU-hours.", "These runs were for 3 cuts of its faces together."]}}